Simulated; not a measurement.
{"formula": "LaNI", "space_group": "C2/m", "property": "one free layer's structure and bands, and the energy to peel it off the crystal", "method": {"name": "r²SCAN+rVV10, with HSE06 for the gap that is marked so", "program": "dft", "known_error": "In our tests its exfoliation energies lay within the wide scatter of measurements for three crystals and 35% under the one measurement for a fourth, the gaps of 11 monolayers were on average a fifth narrower than tunnelling spectra give on a substrate (which itself narrows them), and the ionisation energies of three dichalcogenides were within 0.15 eV of the usual values on a substrate, so that with the narrow gaps their affinities came out 0.4 to 0.6 eV too large, while wide-gap BN's ionisation energy was 1.5 eV too small. Those tests were all without HSE06."}, "notes": ["Here k is in the reciprocal vectors of the layer's cell.", "The layer's other figures leave out spin–orbit coupling.", "The shortest contact between the crystal's layers is I–I.", "The layer was relaxed with about 14 Å of vacuum between its images, keeping its symmetry, and wasn't tested for distortions or unstable vibrations. Its cell is converged to about 0.3% by its stress, with any steps made between relaxations in fixed cells.", "The space group and the ground state are the bulk crystal's, as are the sizes of the errors in the later notes, though their warnings about the method hold for the layer too."], "caution": "Some of these results are doubtful; see the notes after them.", "structure": {"free_layer": {"layer_group_in_its_standard_setting": "c2/m11", "cell": {"a": 3.951, "b": 4.301, "gamma": 117.34}, "columns": ["element", "x", "y", "height_Å"], "atoms": [["La", 0.8629, 0.7257, -1.325], ["La", 0.1371, 0.2743, 1.325], ["N", 0.5845, 0.1691, -0.27], ["N", 0.4155, 0.8309, 0.27], ["I", 0.1899, 0.3799, -3.552], ["I", 0.8101, 0.6201, 3.552]], "relaxed_in": "r²SCAN+rVV10"}, "bulk_crystal": {"cell": {"a": 7.642, "b": 3.951, "c": 10.572, "beta": 92.89}, "sites": [["La", "4i", 0.1459, 0, 0.1255], ["N", "4i", 0.4172, 0, 0.0256], ["I", "4i", 0.1665, 0, 0.6636]], "relaxed_in": "r²SCAN+rVV10", "starting_structure": "a calculated one from the Alexandria database"}}, "values": {"exfoliation_energy_meV_per_Å2": 14.4, "exfoliation_energy_meV_per_atom": 36, "exfoliation_energy_from_a_better_stacking_meV_per_Å2": 14.7, "layer_band_gap_eV": 0.85, "layer_gap_is_direct": false, "layer_least_direct_gap_eV": 0.96, "layer_valence_top_at": "a point near k = (0.37, 0.1)", "layer_conduction_bottom_at": "k = (0, 0.5)", "layer_band_gap_hse06_eV": 1.31, "layer_band_gap_with_spin_orbit_eV": 0.85, "layer_ionisation_energy_eV": 5.28, "layer_electron_affinity_eV": 4.42, "layer_magnetic_order": "none", "layer_thickness_between_outermost_nuclei_Å": 7.1, "layer_strain_when_freed_percent": 0.0, "layer_spacing_in_the_crystal_Å": 10.56, "shortest_contact_between_layers_Å": 4.19}, "ground_state": {"method": "r²SCAN+rVV10", "program": "dft", "energy_above_hull_meV_per_atom": 37, "magnetic_order": "none"}, "notes_on_the_results": {"notes": ["By an estimate from runs of rigid layers, the crystal would gain 0.3 meV/Å² by sliding its layers to another stacking.", "Where the edges lie is less sure than the gap, since other valleys may come close.", "In HSE06, by the DFT code, at the same positions and without spin–orbit coupling, the layer's gap is 1.31 eV, indirect by 0.10 eV. The crystal's gap in HSE06 is 1.28 eV.", "In the DFT code's r²SCAN+rVV10, the layer's gap is 0.85 eV with spin–orbit coupling and 0.85 eV without.", "The remaining notes are on the crystal's structure and ground state.", "At its size, the gap in r²SCAN+rVV10 is typically 20 to 40% too narrow, by our tests, and can be under half the real one."]}, "run_times": {"this_property": ["r²SCAN+rVV10 single point, 7 runs (6 atoms): from 6 s (40 k-points, cell with vacuum) to 21 s (256 k-points) on 4 vCPUs (AMD EPYC), summing to 82 s.", "r²SCAN+rVV10 single point (6 atoms, 256 k-points): 7 s on 16 vCPUs (AMD EPYC).", "r²SCAN+rVV10 relaxation in a fixed cell, 3 runs (6 atoms, 64 k-points, cell with vacuum): from 6 s to 14 s (both of those: 4 steps) on 16 vCPUs, summing to 27 s.", "r²SCAN+rVV10 single point with band energies, 2 runs (6 atoms, 64 k-points, bands at 123 k-points, cell with vacuum): 8 s each on 16 vCPUs (AMD EPYC).", "r²SCAN+rVV10 single point with band energies, 2 runs (6 atoms, 64 k-points, bands at 52 k-points, cell with vacuum): 11 to 15 s each on 4 vCPUs (AMD EPYC).", "HSE06 single point with band energies, 2 runs (6 atoms): 20 s (98 k-points, bands at 4 k-points) and 21 s (60 k-points, bands at 3 k-points, cell with vacuum) on 16 vCPUs (AMD EPYC).", "r²SCAN+rVV10+SOC single point with band energies (6 atoms, 40 k-points, bands at 11 k-points, cell with vacuum): 9 s on 16 vCPUs (AMD EPYC).", "Together these used 34 vCPU-minutes."]}}